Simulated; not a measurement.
{"formula": "C6H4N2S3", "space_group": "Cc", "property": "refractive index and optical absorption", "method": {"name": "r²SCAN+rVV10 by independent particles, moved to HSE06's gap, without excitons, local fields, phonons or spin–orbit coupling", "program": "dft", "known_error": "In our tests on three crystals of molecules or rare-gas atoms the refractive index was 6 to 9% too high, partly because their relaxed cells are denser than the measured ones."}, "notes": ["Local fields, which are strong in a molecule or a molecular ion, would lower the index most along its bonds, and can halve the birefringence.", "The onsets rest on HSE06's gap, which is too narrow in such crystals, and leave out excitons, which lower a real edge and so take back much of that error, or reverse it. In our two tests, that gap lay 0.3 and 0.4 eV above the measured edge of absorption.", "Coordinates of k are in the reciprocal axes of the conventional cell.", "The remaining notes are on the crystal's structure and ground state.", "In a crystal of molecules, the gap in r²SCAN+rVV10 was typically 35 to 45% narrower than by G₀W₀ in our tests."], "values": {"refractive_index_at_long_wavelengths": 1.94, "electronic_permittivity": 3.77, "refractive_index_at_589_nm": 2.0, "refractive_index_at_589_nm_by_polarisation": {"at 47° from c": 1.85, "along b": 2.03, "at 43° from a": 2.12}, "birefringence_at_long_wavelengths": 0.259, "birefringence_at_589_nm": 0.276, "abbe_number": 21, "onset_of_direct_absorption_at_1_per_μm_eV": 3.96, "onset_above_band_gap_eV": 0.05, "onset_of_direct_absorption_at_10_per_μm_eV": 4.57, "direct_absorption_at_589_nm_per_μm": 0, "efficiency_of_an_ideal_solar_cell_0.5_μm_thick_by_direct_absorption_percent": 0.0}, "structure": {"cell": {"a": 5.164, "b": 13.592, "c": 10.793, "beta": 93.84}, "sites": [["C", "4a", 0, 0.0081, 0], ["C", "4a", 0.0406, 0.2687, 0.692], ["C", "4a", 0.0914, 0.1544, 0.8353], ["C", "4a", 0.1588, 0.4053, 0.0738], ["C", "4a", 0.2209, 0.4876, 0.1427], ["C", "4a", 0.3256, 0.2103, 0.2537], ["H", "4a", 0.0159, 0.3502, 0.0926], ["H", "4a", 0.0965, 0.3074, 0.6105], ["H", "4a", 0.126, 0.4909, 0.725], ["H", "4a", 0.1753, 0.1569, 0.2294], ["N", "4a", 0.1902, 0.1921, 0.7378], ["N", "4a", 0.4143, 0.4552, 0.6017], ["S", "4a", 0.2513, 0.0585, 0.9184], ["S", "4a", 0.3097, 0.7113, 0.8775], ["S", "4a", 0.3481, 0.4, 0.951]], "relaxed_in": "r²SCAN+rVV10", "starting_structure": "a measured one from the Crystallography Open Database"}, "ground_state": {"method": "r²SCAN+rVV10", "program": "dft", "energy_above_hull_meV_per_atom": 288, "magnetic_order": "none"}, "notes_on_the_results": {"notes": ["Every transition is moved up by 0.83 eV, which makes the least direct gap 3.93 eV, as in HSE06. The band gap in HSE06 is 3.91 eV, and without phonons nothing is absorbed between the two.", "The transition across r²SCAN+rVV10's least direct gap, at the zone-boundary point k = (0.5, 0.5, −0.5), is weak: its Kane energy 2|p|²/m is 0.04 eV, as a mean over polarisations. The first transition at that point whose mean Kane energy is 1 eV or more lies 0.84 eV higher.", "Some polarisation reaches 1 per μm at 3.94 eV, and at 4.04 eV all of them do, a spread of 0.10 eV. The first polarisation lies at 20° from a and the last at 11° from c, 85° apart.", "Up to 11 eV, the mean ε₂, smoothed by 0.1 eV, has 5 peaks, of which the lowest in energy and the most prominent are 6.0 at 4.8 eV, 5.1 at 6.4 eV, 3.3 at 7.8 eV and 4.3 at 9.6 eV."]}, "run_times": {"this_property": ["HSE06 single point with band energies (30 atoms, 20 k-points, bands at 5 k-points): 31 s on 16 vCPUs (AMD EPYC).", "r²SCAN+rVV10 single point with independent-particle optics (30 atoms, 48 k-points, 12-point k-mesh for the optics, 140 bands, k·p interpolation between the k-points): 27 s on 16 vCPUs (AMD EPYC).", "r²SCAN+rVV10 single point with independent-particle optics (30 atoms, 48 k-points, 1 k-point for the optics, 46 empty bands): 24 s on 16 vCPUs (AMD EPYC).", "Together these used 22 vCPU-minutes."]}}